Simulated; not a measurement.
{"formula": "CH3N4NaO2", "space_group": "P2_1/c", "property": "electronic permittivity and Born charges", "method": {"name": "HSE06 perturbation theory, with the ions held, on the structure from r²SCAN+rVV10", "program": "dft", "known_error": "In our tests of HSE06 on 19 crystals without moments, the electronic permittivity was typically 2% from the measured one, and at worst 35% too low, but no tested crystal was molecular or hydrogen-bonded."}, "notes": ["The indices and the reflectance, at normal incidence, hold well below the gap and above the vibrations, and the polarisability is by Clausius and Mossotti's relation. A single permittivity is a mean over directions, and the single index and the reflectance follow from the mean electronic permittivity. The principal indices are listed lowest first, and the birefringence is their spread.", "Tensors have x along a and y in the plane of a and b, and a Born tensor is that of the atom at its site's listed position, with a row for each direction of the field. An element's sites are numbered in the structure's order.", "The structure's stability wasn't tested in HSE06.", "The remaining notes are on the crystal's structure and ground state.", "The gap in r²SCAN+rVV10 is typically 20 to 30% too narrow, by our tests."], "caution": "The crystal's structure or ground state is in some doubt; see the notes after the results.", "structure": {"cell": {"a": 3.433, "b": 15.153, "c": 8.569, "beta": 107.64}, "sites": [["Na", "4e", 0.1402, 0.0735, 0.3713], ["C", "4e", 0.0534, 0.6364, 0.8155], ["O", "4e", 0.2093, 0.581, 0.9263], ["O", "4e", 0.4753, 0.0487, 0.1744], ["N", "4e", 0.0975, 0.2364, 0.3163], ["N", "4e", 0.1268, 0.7251, 0.8225], ["N", "4e", 0.2243, 0.1224, 0.8333], ["N", "4e", 0.3043, 0.2013, 0.9068], ["H", "4e", 0.3264, 0.7392, 0.4176], ["H", "4e", 0.3611, 0.0718, 0.0644], ["H", "4e", 0.5333, 0.5137, 0.6586]], "relaxed_in": "r²SCAN+rVV10", "starting_structure": "a measured one from the Crystallography Open Database"}, "values": {"electronic_permittivity": 2.39, "refractive_index": 1.55, "principal_refractive_indices": [1.407, 1.592, 1.63], "birefringence": 0.223, "reflectance_below_the_gap": 0.046, "electronic_polarisability_Å3_per_formula_unit": 8.03, "electronic_permittivity_tensor": [[2.09, 0, 0.25], [0, 2.53, 0], [0.25, 0, 2.54]], "born_charges_e": [{"site": "Na", "mean": 1.17, "tensor": [[1.03, 0.05, 0.01], [0, 1.3, 0.12], [0, 0.09, 1.18]]}, {"site": "C", "mean": 1.26, "tensor": [[0.62, -0.23, 0.41], [-0.21, 1.49, -0.95], [0.47, -0.86, 1.66]]}, {"site": "O1", "mean": -1.33, "tensor": [[-0.84, 0.26, -0.27], [0.18, -1.5, 0.77], [-0.24, 0.79, -1.66]]}, {"site": "O2", "mean": -1.06, "tensor": [[-0.91, 0.14, -0.02], [0.12, -1.39, 0.16], [-0.04, 0.26, -0.89]]}, {"site": "N1", "mean": -0.2, "tensor": [[-0.06, -0.15, 0.27], [-0.08, -0.91, 0.03], [0.24, -0.1, 0.38]]}, {"site": "N2", "mean": -0.72, "tensor": [[-0.45, 0.02, -0.49], [-0.27, -0.64, -0.44], [-0.37, 0.15, -1.09]]}, {"site": "N3", "mean": -0.84, "tensor": [[-0.49, 0.28, -0.13], [-0.11, -0.98, -0.59], [-0.29, 0.29, -1.05]]}, {"site": "N4", "mean": -0.2, "tensor": [[-0.38, -0.2, -0.29], [-0.08, 0.54, 0.1], [-0.29, -0.08, -0.76]]}, {"site": "H1", "mean": 0.8, "tensor": [[0.65, -0.3, 0.49], [-0.27, 0.48, -0.62], [0.48, -0.6, 1.27]]}, {"site": "H2", "mean": 0.51, "tensor": [[0.35, -0.01, 0.05], [0, 0.46, -0.28], [0.01, -0.26, 0.71]]}, {"site": "H3", "mean": 0.62, "tensor": [[0.48, 0.29, -0.02], [0.29, 1.15, 0.08], [0.03, 0.2, 0.24]]}]}, "ground_state": {"method": "r²SCAN+rVV10", "program": "dft", "energy_above_hull_meV_per_atom": 175, "magnetic_order": "none"}, "notes_on_the_results": {"notes": ["The remaining notes are on the crystal's structure and ground state.", "Its volume ends 5% smaller than in the measured structure from which it began."]}, "run_times": {"this_property": ["HSE06 single point (44 atoms, 8 k-points): 29 s on 16 vCPUs (Intel Xeon).", "HSE06 DFPT permittivity and Born charges with their ground state (44 atoms, 8 k-points, further k-points of its own for the field's response): 2.8 min on 16 vCPUs (Intel Xeon).", "Together these used 53 vCPU-minutes."]}}